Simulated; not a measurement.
{"formula": "Na2UO4", "space_group": "Pccn", "property": "relaxed structure and formation energy", "method": {"name": "r²SCAN", "program": "dft", "known_error": "On compounds of Pa to Cm in our tests, with or without rVV10, it missed over 50 measured formation enthalpies by 0.07 to 0.08 eV per atom and 147 volumes by 2.2% on average. Its competing phases and elements may have used any of our builds. Put on one zero, their energies agreed within 0.13 meV per atom in nine of ten, but about one magnetic run in fifty ended in another state."}, "notes": ["A learned potential took the relaxation's first steps, and DFT finished it. No distortion of lower symmetry was looked for, except any that an order of spins or orbitals brings, so the crystal may be unstable against one.", "The values with spin–orbit coupling rest on a further run, with no atom moved. All the others leave it out. With Pa to Cm we haven't tested the coupling's effect on the formation energy against measurement, and it can differ much between functionals and between programs.", "The hull is built from a list of measured and predicted phases of these elements, in the same method. Most of those were relaxed by a learned potential and then loosely by DFT, which in a few left the potential's cell as it was.", "In our tests the cohesive energies of Th to Cm missed by up to 1 eV per atom.", "A label such as O1 counts that element's sites, in the structure's order.", "The formation energy is relative to bcc Na, α-U and O₂ molecules.", "A real form can lie above another if it is made at high pressure or temperature. DFT can also misrank two forms, as r²SCAN puts rutile above anatase, and hcp Co above bcc.", "Uranium has no stable isotope, so this crystal is radioactive.", "Where empty 5f levels set the gap, that in r²SCAN can be far narrower than a hybrid functional's, and we haven't tested it against measurement.", "With spin–orbit coupling a gap in r²SCAN is usually too narrow, so it needn't be nearer the real one than the gap without."], "values": {"formation_energy_eV_per_atom": -2.78, "energy_above_hull_meV_per_atom": 37, "cohesive_energy_eV_per_atom": 5.49, "band_gap_eV": 2.27, "gap_is_direct": false, "least_direct_gap_eV": 2.28, "density_g_per_cm3": 5.55, "volume_Å3_per_atom": 14.86, "magnetic_order": "none", "formation_energy_with_spin_orbit_eV_per_atom": -2.812, "band_gap_with_spin_orbit_eV": 1.83, "least_direct_gap_with_spin_orbit_eV": 1.83, "dimensions_of_bonding": 3, "is_polar": false, "nearest_neighbours_Å": {"U–O": 1.92, "Na–O": 2.3}, "neighbours": {"Na": "6 O (5 at 2.30 to 2.57 and 1 at 2.99 Å) [2 more O at 3.41 to 3.50 Å]", "U": "6 O (2 at 1.92, 2 at 2.17 and 2 at 2.20 Å, the nearest two 180° apart) [UO₆ octahedron, uneven bonds]", "O1": "1 U at 1.92 Å and 3 Na (1 at 2.30, 1 at 2.40 and 1 at 2.52 Å)", "O2": "2 U at 2.17 and 2.20 Å and 3 Na (1 at 2.39, 1 at 2.57 and 1 at 2.99 Å)"}, "shortest_distances_of_other_pairs_Å": {"Na–U": 3.29, "Na–Na": 3.44}, "lowest_mixture_of_other_formulas": [{"formula": "Na2U2O7", "space_group": "C2/m", "share_of_atoms": 0.524, "formation_energy_eV_per_atom": -3.025, "structure_is_from": "the Materials Project"}, {"formula": "Na4UO5", "space_group": "I4/m", "share_of_atoms": 0.476, "formation_energy_eV_per_atom": -2.529, "structure_is_from": "the Materials Project"}], "energy_above_that_mixture_meV_per_atom": 9}, "measured": ["Measured at an unlisted temperature: a = 5.805 Å, b = 11.708 Å and c = 5.970 Å (Radiokhimiya 13, 309, 1971; COD 1530200). The relaxed volume is 2.6% larger. In the measured cell, the relaxed fractional coordinates put every atom within 0.16 Å of its measured place.", "The measured enthalpy of formation is −2.79 eV per atom, at 298 K, by solution calorimetry, taken here to be of the form with space group Pccn (quoted by Smith et al., The Journal of Chemical Thermodynamics, 2017).", "A measured enthalpy of formation is usually for about 298 K, and from the elements in their standard states. It includes zero-point motion and the heat that the compound and its elements take up from 0 K, which a calculated formation energy leaves out.", "Measured on Na2UO4 (orthorhombic, Fmmm): density 5.51 g/cm³.", "Measured on Na2UO4 (phase not stated): density 5.51 g/cm³.", "Measured: formation enthalpy -1880 kJ/mol (at 298 K, by solution calorimetry).", "Measured: formation enthalpy -1880 kJ/mol, or -2.79 eV per atom (at 298 K, by solution calorimetry).", "Measured: volume 14.49 Å³/atom (diffraction)."], "structure": {"cell": {"a": 5.901, "b": 11.943, "c": 5.905}, "sites": [["Na", "8e", 0.0283, 0.1568, 0.4578], ["U", "4a", 0, 0, 0], ["O", "8e", 0.0716, 0.1556, 0.0337], ["O", "8e", 0.1847, 0.5303, 0.8119]], "relaxed_in": "r²SCAN", "before_relaxation": {"source": "a measured one from the Crystallography Open Database", "space_group": "Pccn", "cell": {"a": 5.805, "b": 11.708, "c": 5.97}, "sites": [["Na", "8e", 0.036, 0.162, 0.481], ["U", "4a", 0, 0, 0], ["O", "8e", 0.05, 0.159, 0.02], ["O", "8e", 0.19, 0.54, 0.81]]}}, "notes_on_the_results": {"notes": ["Through its 6 O, Na shares a face with 1 U, edges with 2 Na and 2 U, and corners with 8 Na (Na–O–Na 100 to 150°) and 2 U. Through its 6 O, U shares faces with 2 Na, edges with 4 Na, and corners with 4 Na and 4 U (U–O–U 146°).", "The crystal lies 37 meV per atom above another structure of this formula, one from the Materials Project in space group Pbam. That structure has a formation energy of −2.816 eV per atom and 13.9 Å³ per atom, and is listed with 14 atoms in its primitive cell. On its own mesh of k-points, that structure's gap is 2.1 eV in r²SCAN. The Materials Project or the COD lists a sample in that space group.", "The relaxed crystal is itself among the listed phases, one from the Materials Project, and the Materials Project or the COD lists a sample in its space group.", "No moments survive from a start with parallel spins.", "The band gap is indirect, from a point near k = (0, 0, 0.25) to Γ. At their nearest, the two edges' k-points lie 0.27 Å⁻¹ apart. The least direct gap lies at a point near k = (0, 0, 0.16). Here k is in the reciprocal axes of the conventional cell."]}, "run_times": {"relaxation_and_ground_state": ["The learned potential PET-OMat, first guess at the structure, which DFT may not use (28 atoms): 12 s on 4 vCPUs (AMD EPYC).", "r²SCAN single point, 2 runs (28 atoms): 13 s (18 k-points) and 33 s (24 k-points, spin-polarised) on 4 vCPUs (AMD EPYC).", "r²SCAN single point (28 atoms, 100 k-points): 12 s on 16 vCPUs (AMD EPYC).", "r²SCAN relaxation (28 atoms, 24 k-points, 9 steps): 76 s on 16 vCPUs (AMD EPYC).", "r²SCAN single point with band energies (28 atoms, 24 k-points, bands at 57 k-points): 14 s on 16 vCPUs (AMD EPYC).", "r²SCAN single point with band energies (28 atoms, 24 k-points, bands at 12 k-points): 19 s on 4 vCPUs (AMD EPYC).", "r²SCAN+SOC single point with band energies, 2 runs (28 atoms, 18 k-points): 20 s (with a search for the band edges over many further k-points) and 22 s (bands at 14 k-points) on 16 vCPUs (AMD EPYC).", "Together these used 44 vCPU-minutes."]}}